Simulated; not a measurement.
{"formula": "W6B4C", "space_group": "Pbam", "property": "orbital make-up of the electronic states", "method": {"name": "r²SCAN, with Löwdin's projections of the states", "program": "our DFT code", "known_error": "In our tests on 61 crystals, our DFT code and VASP agreed within 0.05 eV on a centre and 1 point on a share nine times in ten, but another choice of orbitals often changes a share by 10 to 60% of itself, and typically moves a centre by 0.1 eV, or by 0.3 for an early metal's d and 0.7 for a metal's p."}, "notes": ["Our DFT code projects the states on free atoms' orbitals, made orthogonal by Löwdin's method, and our own script averages over energy, so counts and shares are approximate.", "A shell's centre is the mean energy of the middle 80% of its filled states, over all its element's atoms, and its marks are the means around their 10% and 90% points. Its count includes its share of the bonds, so a formally empty shell has one too.", "Energies are from the Fermi level, and states are counted down to −17 eV. A shell may have gaps between its marks, so its centre is a mean and needn't be a level. Weight in a distant band can pull a mark far out, and the centre too.", "Densities of states are of both spins, and are converged to about 5%, except beside narrow peaks and in dips. Those at the Fermi level are averaged over about 0.1 eV, so beside a steep edge they take in its tail.", "The rest of the states lies in shells that aren't named, such as most elements' outer s, or in no orbital, as between the atoms. Most metals' empty p shells aren't projected on, so their neighbours' counts and shares take in part of that weight.", "These states are calculated without spin–orbit coupling, which would split W 5d."], "structure": {"cell": {"a": 6.374, "b": 12.279, "c": 3.076}, "sites": [["W", "4g", 0.1387, 0.276, 0], ["W", "4g", 0.1887, 0.5515, 0], ["W", "4h", 0.0584, 0.8857, 0.5], ["B", "4h", 0.0741, 0.416, 0.5], ["B", "4h", 0.1362, 0.6899, 0.5], ["C", "2a", 0, 0, 0]], "relaxed_in": "r²SCAN", "starting_structure": "a calculated one from the Open Quantum Materials Database"}, "values": {"filled_shells": {"W 5d": {"electrons_per_atom": 4.9, "centre_eV": -4.2, "lower_mark_eV": -8.5, "upper_mark_eV": -1.1}, "B 2p": {"electrons_per_atom": 2.5, "centre_eV": -5.53, "lower_mark_eV": -9.5, "upper_mark_eV": -2.8}, "C 2p": {"electrons_per_atom": 3.3, "centre_eV": -6.27, "lower_mark_eV": -8.4, "upper_mark_eV": -2.8}}, "states_at_the_fermi_level_per_eV_per_atom": 0.29, "mean_states_per_eV_per_atom_in_ranges_from_the_fermi_level": {"−1.5 to 0 eV": 0.32, "−0.3 to 0 eV": 0.24, "0 to 0.3 eV": 0.31, "0 to 1.5 eV": 0.45}, "shares_at_the_fermi_level_percent": {"W 5d": 86, "B 2p": 8, "C 2p": 2, "the rest": 4}, "states_at_the_fermi_level_per_eV_per_atom_of_its_element": {"W 5d": 0.45, "B 2p": 0.065, "C 2p": 0.056}}, "ground_state": {"method": "r²SCAN", "program": "our DFT code", "energy_above_hull_meV_per_atom": 63, "magnetic_order": "none"}, "notes_on_the_results": {"notes": ["Within 1.5 eV of the Fermi level the density of states, per eV and atom and averaged over about 0.1 eV, is highest (0.69) at the upper end of that range. Within 1.5 eV of the Fermi level it is lowest (0.22) at −0.20 eV."]}, "run_times": {"this_property": ["Our DFT code, r²SCAN single point with density of states (22 atoms, 216 k-points, 1,386-point k-mesh for the density of states): 51 s on 16 vCPUs (Intel Xeon)."]}}